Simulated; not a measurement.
{"formula": "TaZnGaAl", "space_group": "I-4m2", "property": "electric field gradients and quadrupole couplings", "method": {"name": "r²SCAN", "program": "dft", "known_error": "In our tests on 74 crystals, 83 quadrupole couplings of various elements lay typically 10% from the measured ones, and within 25% four times in five, though small ones can be far off."}, "notes": ["The gradients are for atoms at rest. Vzz is the tensor's principal value of largest size. A coupling is the size of eQVzz/h, for the isotope's tabulated quadrupole moment Q (Stone, IAEA, INDC(NDS)-0833, 2021).", "Spin–orbit coupling is left out, which can move the gradients at and beside Ta. In our tests it moved some heavy elements' by next to nothing, and Bi's in Bi₂Se₃ by over half."], "caution": "Some of these results are doubtful; see the notes after them.", "values": {"sites": {"Ta": {"Vzz_1e21_V_per_m2": -11.0, "asymmetry": 0.0, "isotope": "181Ta", "quadrupole_coupling_size_MHz": 845, "highest_NQR_line_MHz": 181}, "Zn": {"Vzz_1e21_V_per_m2": -4.16, "asymmetry": 0.0, "isotope": "67Zn", "quadrupole_coupling_size_MHz": 12.3, "highest_NQR_line_MHz": 3.68}, "Ga": {"Vzz_1e21_V_per_m2": -4.42, "asymmetry": 0.0, "isotope": "69Ga", "quadrupole_coupling_size_MHz": 18.3, "highest_NQR_line_MHz": 9.14}, "Al": {"Vzz_1e21_V_per_m2": 4.71, "asymmetry": 0.0, "Vzz_axis": "along c", "isotope": "27Al", "quadrupole_coupling_size_MHz": 16.7, "highest_NQR_line_MHz": 5.0}}}, "structure": {"cell": {"a": 3.761, "c": 8.702}, "sites": [["Ta", "2a", 0, 0, 0], ["Zn", "2c", 0, 0.5, 0.25], ["Ga", "2d", 0, 0.5, 0.75], ["Al", "2b", 0, 0, 0.5]], "relaxed_in": "r²SCAN", "starting_structure": "a calculated one from the Alexandria database"}, "ground_state": {"method": "r²SCAN", "program": "dft", "energy_above_hull_meV_per_atom": 109, "magnetic_order": "none"}, "notes_on_the_results": {"notes": ["By Löwdin's projections, Al's p orbital along the axis of Vzz holds 0.63 electrons, and the two across it 0.83 each on average. These counts move charge from anions to cations, so they compare only between sites with like neighbours, and to about 0.03 electron. In our tests such counts followed large changes of a gradient, but not always those of about 10%.", "At Ta, Zn and Ga, a coarser mesh of k-points may change the gradient by up to a quarter, or by 0.04 × 10²¹ V/m² where it is small."]}, "run_times": {"this_property": ["r²SCAN single point with electric field gradients (4 atoms, 16,200 k-points): 28 s on 16 vCPUs (Intel Xeon).", "r²SCAN single point with electric field gradients (4 atoms, 6,912 k-points): 41 s on 4 vCPUs (Intel Xeon).", "r²SCAN single point (4 atoms, 3,888 k-points): 32 s on 4 vCPUs (Intel Xeon).", "Together these used 12 vCPU-minutes."]}}